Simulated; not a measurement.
{"formula": "C3H15Mo3N3S4", "space_group": "P-1", "property": "Bader charges", "method": {"name": "r²SCAN+rVV10, with Bader's analysis of the density", "program": "our DFT code", "known_error": "In our tests on over 100 crystals, our DFT code's and VASP's mean charges of an element differed by 0.01 e in the median, and by about 0.3 e at most, in perchlorates, where our DFT code's match a calculation with all the electrons."}, "notes": ["Sites are numbered by element in the order of the structure's list, and are given only where an element's atoms differ by 0.05 e or more.", "A Bader charge is not an oxidation state: in a salt it's usually smaller, and in an alloy it also counts how the atoms share the space.", "Our own script averages the atoms' charges, and gives any maximum of the density on a bond between two like atoms of a non-metal or metalloid to those atoms."], "caution": "The crystal's structure or ground state is in some doubt; see the notes after the results.", "values": {"mean_charges_e": {"N": -1.14, "H": 0.18, "Mo": 1.14, "C": 0.3, "S": -0.91}, "charges_of_unlike_sites_e": {"H1": 0.04, "H2": 0.4, "H3": 0.02, "H4": 0.4, "H5": 0.04, "H6": 0.02, "H7": 0.05, "H8": 0.03, "H9": 0.4, "H10": 0.01, "H11": 0.04, "H12": 0.4, "H13": 0.07, "H14": 0.4, "H15": 0.4, "S1": -0.93, "S2": -0.9, "S3": -0.95, "S4": -0.84}, "mean_basin_volumes_Å3": {"N": 12.4, "H": 5.5, "Mo": 12.9, "C": 9.3, "S": 28.7}}, "structure": {"cell": {"a": 9.07, "b": 9.113, "c": 9.468, "alpha": 117.03, "beta": 103.98, "gamma": 106.09}, "sites": [["N", "2i", 0.072, 0.4012, 0.0983], ["N", "2i", 0.2373, 0.0287, 0.4906], ["N", "2i", 0.3792, 0.7922, 0.796], ["H", "2i", -0.0016, 0.1395, 0.0567], ["H", "2i", 0.0381, 0.6465, 0.0049], ["H", "2i", 0.0597, 0.714, 0.7911], ["H", "2i", 0.0891, 0.5272, 0.192], ["H", "2i", 0.0987, 0.1349, 0.3876], ["H", "2i", 0.0906, 0.9289, 0.2254], ["H", "2i", 0.156, 0.3246, 0.2692], ["H", "2i", 0.1494, 0.5759, 0.5785], ["H", "2i", 0.1367, 0.9336, 0.4809], ["H", "2i", 0.2259, 0.7752, 0.5743], ["H", "2i", 0.279, 0.1409, 0.3445], ["H", "2i", 0.3137, 0.9672, 0.4611], ["H", "2i", 0.3262, 0.6265, 0.5303], ["H", "2i", 0.3324, 0.8745, 0.8662], ["H", "2i", 0.4909, 0.8826, 0.8167], ["Mo", "2i", 0.3042, 0.4513, 0.037], ["Mo", "2i", 0.3816, 0.2848, 0.7743], ["Mo", "2i", 0.4403, 0.6302, 0.9101], ["C", "2i", 0.0391, 0.2808, 0.1625], ["C", "2i", 0.1723, 0.0591, 0.3526], ["C", "2i", 0.2629, 0.6869, 0.6081], ["S", "2i", 0.149, 0.3743, 0.7424], ["S", "2i", 0.2652, 0.1324, 0.9066], ["S", "2i", 0.3719, 0.7798, 0.1613], ["S", "2i", 0.4832, 0.533, 0.324]], "relaxed_in": "r²SCAN+rVV10", "starting_structure": "a measured one from the Crystallography Open Database"}, "ground_state": {"method": "r²SCAN+rVV10", "program": "our DFT code", "energy_above_hull_meV_per_atom": 95, "magnetic_order": "none"}, "notes_on_the_results": {"notes": ["The remaining notes are on the crystal's structure and ground state.", "In our tests on crystals of molecules, so narrow a gap in r²SCAN+rVV10 was typically 25 to 40% narrower than HSE06's."]}, "run_times": {"this_property": ["Our DFT code, r²SCAN+rVV10 single point with Bader charges (56 atoms, 4×4×4 k-mesh): 72 s on 16 vCPUs (Intel Xeon)."]}}